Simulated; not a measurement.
{"formula": "Sc5MgRh4", "space_group": "P4/mmm", "property": "relaxed structure and formation energy", "method": {"name": "r²SCAN", "program": "dft", "known_error": "On alloys and other crystals with few anions or none in our tests, it missed measured formation enthalpies by 0.05 eV per atom and volumes by 1.5% on average. Its competing phases and elements may have used any of our builds. Put on one zero, their energies agreed within 0.13 meV per atom in nine of ten, but about one magnetic run in fifty ended in another state."}, "notes": ["A learned potential took the relaxation's first steps, and DFT finished it. No distortion of lower symmetry was looked for, except any that an order of spins or orbitals brings, so the crystal may be unstable against one.", "The hull is built from a list of measured and predicted phases of these elements, in the same method. Most of those were relaxed by a learned potential and then loosely by DFT, which in a few left the potential's cell as it was.", "In our tests the cohesive energies of 22 transition metals missed by 0.4 eV per atom on average, and a compound carries its elements' errors in proportion.", "The states at the Fermi level are averaged over about 0.1 eV.", "A label such as Sc1 counts that element's sites, in the structure's order.", "The formation energy is relative to hcp Sc (ferromagnetic in r²SCAN, unlike the real metal; the moments lower that metal by about 40 meV per Sc atom), hcp Mg and fcc Rh.", "Our list of phases has no other structure of this formula, so none was compared."], "structure": {"cell": {"a": 3.222, "c": 17.263}, "sites": [["Sc", "1a", 0, 0, 0], ["Sc", "2g", 0, 0, 0.1857], ["Sc", "2g", 0, 0, 0.3704], ["Mg", "1d", 0.5, 0.5, 0.5], ["Rh", "2h", 0.5, 0.5, 0.0932], ["Rh", "2h", 0.5, 0.5, 0.2816]], "relaxed_in": "r²SCAN", "before_relaxation": {"source": "a calculated one from the Alexandria database", "space_group": "P4/mmm", "cell": {"a": 3.25, "c": 17.112}, "sites": [["Sc", "1a", 0, 0, 0], ["Sc", "2g", 0, 0, 0.1883], ["Sc", "2g", 0, 0, 0.374], ["Mg", "1d", 0.5, 0.5, 0.5], ["Rh", "2h", 0.5, 0.5, 0.0943], ["Rh", "2h", 0.5, 0.5, 0.2849]]}}, "values": {"formation_energy_eV_per_atom": -0.866, "energy_above_hull_meV_per_atom": 2, "cohesive_energy_eV_per_atom": 5.23, "band_gap_eV": 0.0, "states_at_fermi_level_per_eV_per_atom": 0.39, "unenhanced_sommerfeld_coefficient_mJ_per_K2_per_mol_of_atoms": 0.93, "density_g_per_cm3": 6.12, "volume_Å3_per_atom": 17.92, "magnetic_order": "none", "dimensions_of_bonding": 3, "is_polar": false, "nearest_neighbours_Å": {"Sc–Rh": 2.75, "Sc–Mg": 3.19}, "neighbours": {"Sc1": "8 Rh at 2.79 Å and 6 Sc (2 at 3.21 and 4 at 3.22 Å)", "Sc2": "8 Rh (4 at 2.78 and 4 at 2.82 Å) and 6 Sc (1 at 3.19, 1 at 3.21 and 4 at 3.22 Å)", "Sc3": "4 Rh at 2.75 Å, 5 Sc (1 at 3.19 and 4 at 3.22 Å) and 4 Mg at 3.19 Å", "Mg": "8 Sc at 3.19 Å and 4 Mg at 3.22 Å [cuboctahedron]", "Rh1": "8 Sc (4 at 2.78 and 4 at 2.79 Å) and 6 Rh (5 at 3.22 and 1 at 3.25 Å)", "Rh2": "8 Sc (4 at 2.75 and 4 at 2.82 Å) and 5 Rh (4 at 3.22 and 1 at 3.25 Å)"}, "shortest_distances_of_other_pairs_Å": {"Mg–Rh": 3.77}, "lowest_mixture_of_other_formulas": [{"formula": "ScRh", "space_group": "Pm-3m", "share_of_atoms": 0.724, "formation_energy_eV_per_atom": -1.075, "structure_is_from": "the Materials Project"}, {"formula": "Sc11Rh4", "space_group": "Fm-3m", "share_of_atoms": 0.143, "formation_energy_eV_per_atom": -0.601, "structure_is_by_analogy": true}, {"formula": "ScMg3", "space_group": "P6_3/mmc", "share_of_atoms": 0.133, "formation_energy_eV_per_atom": -0.033, "structure_is_from": "the Materials Project"}], "energy_above_that_mixture_meV_per_atom": 2}, "notes_on_the_results": {"notes": ["The relaxed crystal is itself among the listed phases, one from Alexandria.", "No lower state came from starting with parallel or opposed spins."]}, "run_times": {"relaxation_and_ground_state": ["The learned potential PET-MAD, first guess at the structure, which DFT may not use (10 atoms): 9 s on 4 vCPUs (Intel Xeon).", "r²SCAN single point, 9 runs (10 atoms): from 8 s (200 k-points, light settings) to 32 s (196 k-points, spin-polarised, light settings) on 4 vCPUs (AMD EPYC), summing to 2.6 min.", "r²SCAN single point, 4 runs (20 atoms, spin-polarised, light settings): from 12 s (98 k-points) to 18 s (128 k-points) on 16 vCPUs (AMD EPYC), summing to 57 s.", "r²SCAN relaxation, 2 runs (10 atoms): 11 s (256 k-points, 5 steps) and 14 s (484 k-points, 4 steps) on 16 vCPUs (AMD EPYC).", "r²SCAN single point with band energies (10 atoms, 288 k-points, bands at 145 k-points): 9 s on 16 vCPUs (AMD EPYC).", "Together these used 35 vCPU-minutes."]}}